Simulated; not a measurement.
{"formula": "Al5O3N3", "space_group": "Pmm2", "property": "piezoelectric response", "method": {"name": "r²SCAN, from the Berry phases and stresses of strained cells, the Born charges and the vibrations at Γ, at 0 K", "program": "dft", "known_error": "In our tests of r²SCAN on three crystals like wurtzite, d₃₃ was 2 to 20% from the measured one, and a soft crystal's coefficients, or those whose electrons' and atoms' parts largely cancel, can be much further off."}, "notes": ["The coefficients are the independent ones of one domain, in Voigt's notation, with x along a and y in the plane of a and b. e is for a held strain, and d for a free crystal. Both change sign in the inverted crystal.", "The remaining notes are on the crystal's structure and ground state.", "The gap in r²SCAN is typically 20 to 30% too narrow, by our tests."], "values": {"largest_longitudinal_e_C_per_m2": 0.69, "largest_longitudinal_d_pC_per_N": 5.1, "largest_shear_d_pC_per_N": 10.8, "size_of_hydrostatic_d_pC_per_N": 1.0, "largest_longitudinal_g_mV_m_per_N": 87.9, "largest_thickness_coupling_k2_percent": 3.9, "largest_shear_thickness_coupling_k2_percent": 11.1, "largest_clamped_film_e31f_C_per_m2": 0.61, "largest_harvesting_figure_GPa": 6.8, "e_C_per_m2": {"e15": 0.29, "e24": -0.59, "e31": 0.5, "e32": -0.56, "e33": -0.09}, "d_pC_per_N": {"d15": 2.1, "d24": -10.8, "d31": 1.7, "d32": -2.0, "d33": -0.7}, "elastic_constants_GPa": {"C11": 358, "C12": 17.1, "C13": 113, "C22": 266, "C23": 76.3, "C33": 188, "C44": 54.2, "C55": 137, "C66": 27.3}}, "structure": {"cell": {"a": 3.059, "b": 9.286, "c": 4.369}, "sites": [["Al", "1a", 0, 0, 0], ["Al", "2g", 0, 0.3354, 0.0098], ["Al", "2h", 0.5, 0.1653, 0.5042], ["O", "1b", 0, 0.5, 0.8452], ["O", "2h", 0.5, 0.3075, 0.2291], ["N", "1c", 0.5, 0, 0.2529], ["N", "2g", 0, 0.1696, 0.7497]], "relaxed_in": "r²SCAN", "starting_structure": "a calculated one from the Alexandria database"}, "ground_state": {"method": "r²SCAN", "program": "dft", "energy_above_hull_meV_per_atom": 117, "magnetic_order": "none"}, "notes_on_the_results": {"notes": ["The longitudinal e is largest in size along (x, y, z) = (0.00, 0.80, 0.59), at −0.69 C/m². Of that, +0.47 comes from the electrons with the atoms held, and −1.16 from the atoms' shifts.", "A plate's most nearly longitudinal thickness vibration has a coupling k² of up to 3.9%, with the plate's normal along (x, y, z) = (0.00, 0.75, 0.66). Along it, the static permittivity with the cell held is 6.0, and the stiffness against stretching is 211 GPa. A shear thickness vibration's k² is up to 11.1%, with the normal along b. Its motion is along (x, y, z) = (0.00, 0.00, 1.00), with an e of 0.59 C/m² in size and a stiffness at zero field of 54.2 GPa. The static permittivity along that normal is 5.8.", "In a film that its substrate holds in the plane, the transverse coefficient e₃₁,f, which is the charge on its faces for a stretch in the plane, is up to 0.61 C/m² in size, with the film's normal along (x, y, z) = (0.00, 0.85, 0.52). With that normal, e₃₁,f is +0.61 C/m² for a stretch along (x, y, z) = (0.00, −0.52, 0.85), against +0.52 for one across that. Of the +0.61, −0.42 comes from the electrons with the atoms held, and +1.03 from the atoms' shifts. The harvesting figure e₃₁,f²/ε is up to 6.8 GPa, with the normal along (x, y, z) = (0.00, 0.85, 0.52), where the film's relative permittivity is 6.2.", "In size, the largest longitudinal d is 5.1 pC/N, along (x, y, z) = (0.00, 0.80, 0.59). The largest voltage coefficient g of a plate with electrodes on its faces, which is d over the free crystal's permittivity, both along its normal, is 87.9 mV m/N, along (x, y, z) = (0.00, 0.81, 0.59). The largest shear coefficient of any cut is 10.8 pC/N in size, with the field along b, and the shear in a plane that contains the field. The hydrostatic coefficient, which is the polarisation that an equal pressure on all sides gives, is 1.0 pC/N in size. For a field along the polar axis, in whichever sense gives the larger result, the least of the three principal strain coefficients is −1.7 pC/N."]}, "run_times": {"this_property": ["r²SCAN DFPT Γ-point phonons, permittivity and Born charges with their ground state (11 atoms, 72 k-points, further k-points of its own for the field's response): 29 s on 16 vCPUs (AMD EPYC).", "r²SCAN single point with Berry-phase polarisation, 7 runs (11 atoms, 144 k-points): 10 to 12 s each on 4 vCPUs (AMD EPYC), summing to 79 s.", "Together these used 13 vCPU-minutes."]}}